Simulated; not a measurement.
{"formula": "CuCrZrS4", "space_group": "P2/m", "property": "magnetic ordering temperature, exchange couplings and magnons", "method": {"name": "r²SCAN fit to collinear orders' energies, with a classical Monte Carlo", "program": "The DFT code and UppASD 6.0.2", "known_error": "On insulators in our tests, it came within a quarter of the measured ordering temperature for 8 of 17, and was mostly too high."}, "notes": ["The couplings are from the energies of collinear orders, with the relaxed crystal held. 21 runs were made, in cells of up to 42 atoms. The k-meshes have 84 to 252 points.", "The magnons are from linear spin-wave theory without anisotropy.", "The Curie–Weiss temperature is much rougher than an ordering temperature, and can have the wrong sign where couplings compete.", "A coupling's neighbours are the number of such pairs that an atom of its first site has, on average.", "With the same couplings, quantum spins S would have mean-field and Curie–Weiss temperatures (S + 1)/S times as large as these classical ones.", "For Cr, Mn, Fe and Ni, r²SCAN's couplings are about 1.2 to 2.2 times too strong (judging by Alaei et al., arXiv:2504.15764). Classical spins order too low, which partly hides that in the temperature.", "The remaining notes are on the crystal's structure and ground state.", "r²SCAN can choose the wrong magnetic order, or give one to a crystal that really has none."], "caution": "The crystal's structure or ground state is in some doubt; see the notes after the results.", "structure": {"cell": {"a": 6.084, "b": 3.594, "c": 11.688, "beta": 91.95}, "sites": [["Cu", "1a", 0, 0, 0], ["Cu", "1h", 0.5, 0.5, 0.5], ["Cr", "2m", 0.0164, 0, 0.2579], ["Zr", "2n", 0.4967, 0.5, 0.243], ["S", "2m", 0.3175, 0, 0.1192], ["S", "2m", 0.3149, 0, 0.6281], ["S", "2n", 0.143, 0.5, 0.8632], ["S", "2n", 0.1747, 0.5, 0.3744]], "relaxed_in": "r²SCAN", "starting_structure": "a calculated one from the Materials Project"}, "values": {"neel_temperature_K": 57, "mean_field_temperature_K": 104, "curie_weiss_temperature_K": 49, "model_keeps_the_order": true, "magnon_bandwidth_meV": 34, "fastest_magnon_speed_km_per_s": 4.7, "slowest_magnon_speed_km_per_s": 1.5, "mean_spins_with_what_they_induce_μB": {"Cr": 3.0}, "chief_couplings": [{"pair": "Cr–Cr", "distance_Å": 3.59, "neighbours": 2, "spins": "parallel", "J_meV": 10.6}, {"pair": "Cr–Cr", "distance_Å": 6.02, "neighbours": 1, "spins": "parallel", "J_meV": -0.48}, {"pair": "Cr–Cr", "distance_Å": 6.08, "neighbours": 2, "spins": "opposed", "J_meV": 0.7}, {"pair": "Cr–Cr", "distance_Å": 6.71, "neighbours": 2, "spins": "opposed", "J_meV": -0.8}, {"pair": "Cr–Cr", "distance_Å": 7.02, "neighbours": 2, "spins": "parallel", "J_meV": 0.38}, {"pair": "Cr–Cr", "distance_Å": 7.07, "neighbours": 4, "spins": "opposed", "J_meV": -1.7}, {"pair": "Cr–Cr", "distance_Å": 7.19, "neighbours": 2, "spins": "parallel", "J_meV": -0.8}]}, "ground_state": {"method": "r²SCAN", "program": "dft", "energy_above_hull_meV_per_atom": 85, "magnetic_order": "antiferromagnetic"}, "notes_on_the_results": {"notes": ["They are fitted to E = −Σ J e·e over pairs of unit vectors, so a positive J favours parallel spins. There are 8 couplings, out to 7.2 Å, which take in those of longer bonds. Of the couplings, 1 is too small to tell from none, and taken as none. The fit misses the energies by 0.19 meV per spin, where those energies span 30 meV per spin.", "All of one atom's couplings add up to: Cr +26.8 meV. In such a sum each counts as positive where it favours this order. In the model, parallel spins lie 7.0 meV per spin above this order, with the structure held.", "In the model this order is stable against every small turn, so no spiral, canting or other order lies lower.", "The remaining notes are on the crystal's structure and ground state.", "The crystal lies 85 meV per atom above another structure of this formula, one from the Materials Project in space group Imma.", "Without a U, the gap in r²SCAN of a compound with moments on an open d shell can be several times too narrow."]}, "run_times": {"this_property": ["r²SCAN single point, 17 runs (spin-polarised): from 2.1 min (14 atoms, 252 k-points) to 6.3 min (28 atoms, 120 k-points) on 4 vCPUs (Intel Xeon), summing to 60 min.", "r²SCAN single point, 4 runs (42 atoms, 84 k-points, spin-polarised): 2.6 to 7.5 min each on 16 vCPUs (Intel Xeon), summing to 20 min.", "UppASD, classical Heisenberg Monte Carlo temperature scan with the model's ground state and spin waves (4 spins and 30 couplings per cell, supercells of some thousands of spins): 44 s on 16 vCPUs (AMD EPYC).", "Together these used 9.5 vCPU-hours."]}}